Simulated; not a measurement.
{"formula": "Ca4AsNTe", "space_group": "Cmcm", "property": "core-level shift in X-ray photoemission", "of": {"line": "Te 3d", "reference": "NiTe₂, in space group 164"}, "method": {"name": "r²SCAN without spin–orbit coupling, with a core electron taken out of one atom in a supercell of 56 atoms, and the valence electrons relaxed (ΔSCF). Our own script subtracts the reference crystal's result", "program": "VASP 6.6.1, with our DFT code and pydefect 0.10.1 for a charged supercell's images", "known_error": "In our tests on 31 lines of mostly covalent crystals with a gap and no oxygen or halogen, it missed the measured shifts by 0.3 eV on average, usually too high, and by about 0.9 in diamond, AlN and ZnS, while in ionic oxides most shifts were about 1 eV too high."}, "notes": ["The hole leaves the supercell charged. The screening part includes a correction of +0.23 eV for its periodic images, with the electrons' permittivity of 6.7 to 7.2 that our DFT code gives in r²SCAN.", "Counted from the valence band's top, as the known error's measurements of such crystals are too, a shift tells as much of that top as of the atom's charge. Counted from the Fermi level, as most spectra are, the line would lie higher by up to that top's real distance from the conduction band. The top is r²SCAN's, whose error differs between kinds of state, so a small shift between two crystals with unlike tops may be the functional's.", "If the valence band's top is mainly of the p states of Te, spin–orbit coupling would raise it, and the shift with it, by tenths of an eV.", "A positive shift is a higher binding energy than the reference's. The initial-state part is from the level's depth in the ground state, and the screening part is positive where the hole is screened less well than in the reference. Satellites, vibrations and surfaces are left out.", "The level's depth is from the crystal's own cell, and the screening part from two runs of the supercell with the same settings, with the hole and without. There the hole's atom is a species of its own, and the others may have softer PAW files.", "The reference was calculated at its measured structure.", "The remaining notes are on the crystal's structure and ground state.", "Without spin–orbit coupling, a narrow gap in r²SCAN+rVV10 of a compound of Sb, Te, Hg or Tl can be too wide as well as too narrow."], "structure": {"cell": {"a": 6.635, "b": 15.467, "c": 6.642}, "sites": [["Ca", "4c", 0, 0.0831, 0.25], ["Ca", "4c", 0, 0.4031, 0.25], ["Ca", "8d", 0.25, 0.25, 0], ["As", "4c", 0, 0.8872, 0.25], ["N", "4c", 0, 0.2505, 0.25], ["Te", "4c", 0, 0.6042, 0.25]], "relaxed_in": "r²SCAN+rVV10", "starting_structure": "a calculated one from the Alexandria database"}, "values": {"binding_energy_from_the_valence_band_top_eV": 573.01, "binding_energy_shift_eV": 0.39, "initial_state_part_eV": -0.89, "screening_part_eV": 1.28, "counted_from": "the valence band's top", "reference_counted_from": "the Fermi level"}, "ground_state": {"method": "r²SCAN+rVV10", "program": "our DFT code", "energy_above_hull_meV_per_atom": 8, "magnetic_order": "none"}, "run_times": {"this_property": ["Our DFT code, r²SCAN DFPT permittivity and Born charges with their ground state (14 atoms, 120 k-points, further k-points of its own for the field's response): 86 s on 16 vCPUs (AMD EPYC).", "pydefect, image-charge correction: 2 s on 4 vCPUs (AMD EPYC).", "Its runs, timed or not, include those on its reference."]}}